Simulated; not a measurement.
{"step": "CH2N* → HCN* + H*", "face": "RuAl(100)", "about": "Part of a network of reactions for the thermal atomic layer deposition of RuAl on itself. The slab was cut from the crystal at rev-vdW-DF2's lattice (a = 2.993 Å), and is 8.8 Å thick, with its lowest 57% of atoms held and Al outermost. In rev-vdW-DF2 it had the lowest surface energy of 8 endings of 5 low-index faces that aren't polar, each in its smallest cell, at chemical potentials midway between those of the film's equilibria with its two neighbouring solids. In rev-vdW-DF2's tests of this slab with Cl, CO and an adatom, a finer k-mesh than the energies' moved an energy of adsorption by up to 0.02 eV (0.9%), a wider cell (where the site was the same) by 0.02 eV (0.9%), and more held layers by 0.02 eV (1.2%), where the percentages are of those energies' mean size.", "method": "Plane-wave PAW DFT in our DFT code. rev-vdW-DF2 made the structures and vibrations, from starts that learned potentials proposed, and r²SCAN+rVV10, optB88-vdW and RPBE are single points on those structures. optB88-vdW is close kin to rev-vdW-DF2, so their agreement shows little, and RPBE has no dispersion, so it binds large fragments too weakly. A star marks what is adsorbed. Each fragment is alone in its cell on a clean face, where a film that grows is crowded and rough. Energies are electronic, with no zero-point energy unless they say so. The slab is Al48Ru36, with its lowest 48 atoms held, in a cell of 1.07 nm² by 25 Å, with a dipole correction. Its k-mesh is 2×2 shifted for structures and 3×3 for energies, which are extrapolated from a Gaussian smearing of 0.2 eV. Each energy had a search for lower electronic states. rev-vdW-DF2's also tested for a magnet, and the other methods have spin only where it found one. Wavenumbers are with the slab held still, so by the reduced mass the stretch of a bond to one of its atoms is too low, by up to about half where that atom is much the lighter. Reactants and products are each at their lowest found, and apart, from runs that aren't among those timed here. Atoms count as bonded within 1.22 times the sum of their covalent radii plus 0.1 Å, and hollows of different stacking aren't told apart.", "search": "The learned potential PET-MAD began 18 scans and 40 guesses with the bonds half made, and refined the lowest, which it also tried at 24 other places. Another learned potential climbed from 32 copies of the lowest tops. DFT tried 2 of the lowest paths, and a lower one may exist. Moves between sites and conformers are taken to be faster than the step. One calculator jumped between all these structures, which is the likely cause of any warning on its trajectory's energy.", "known_errors": ["Against 15 barriers of small molecules on Ru, Rh, Ir and NiAl, derived from measurements (three are those of functionals that match molecular beams, one of them RPBE), the mean absolute error was 0.41 eV (46% of the mean size) in rev-vdW-DF2, 0.50 (55%) in r²SCAN+rVV10, 0.35 (39%) in optB88-vdW and 0.16 (18%) in RPBE. On average rev-vdW-DF2 put the 7 from the gas 0.56 eV (77%) too low, the 5 splittings on the surface 0.29 eV (31%) too low and the 3 recombinations 0.28 eV (22%) too high. In rev-vdW-DF2, 29 differences between them of over 0.2 eV (0.87 on average) were 58% off, and 86% had the right sign. So rev-vdW-DF2 missed our pass mark (0.2 eV and 25%, with differences under 50% off and 85% right in sign). RPBE met it. Trends between faces are barely tested. No measured case had a halogen, a precursor or a large ligand, or was on Mo or a silicide.", "A random 162 steps were searched again on PET-MAD alone, about three times as hard and from another seed. In rev-vdW-DF2 its top was over 0.1 eV lower (about 14% of a typical barrier) in 24, and that much higher in 11. Only 10 of the lower ones were converged saddles that lead to the products, and those were at most 0.5 eV lower.", "As a test of the program alone, VASP made r²SCAN+rVV10 single points on the same structures for 1099 steps of smaller fragments without spin. Its barriers differed from our DFT code's by a mean 0.004 eV (0.6% of their mean size), and by at most 0.03."], "outcome": "The top is a saddle that was converged on DFT's forces, with a negative curvature along its mode. DFT relaxations from its two sides gave the structures before and after it. Those could stop at 0.05 eV/Å, so either may be a shelf and no true minimum.", "top_above_the_reactants_eV": {"r²SCAN+rVV10": 1.78, "optB88-vdW": 1.83, "RPBE": 2.04}, "reaction_energy_eV": {"rev-vdW-DF2": 0.33, "r²SCAN+rVV10": 0.33, "optB88-vdW": 0.36, "RPBE": 0.64, "range": "0.31 eV, 75% of their mean size (0.03 eV without RPBE)", "signs": "agree"}, "rates": {"about": "By transition-state theory, at kT/h over the highest in free energy of the top and the two sides, with no tunnelling, diffusion or count of equivalent paths. Where two fragments meet, a constant is per site, and is to be multiplied by both coverages. The adsorbate's atoms vibrate harmonically on a rigid slab, with imaginary modes and those under 50 cm⁻¹ raised to that, which understates the entropy of what is loosely bound.", "°C": [200, 300, 400], "forward": {"rev-vdW-DF2_zero_point_change_to_the_top_eV": -0.2, "rev-vdW-DF2_prefactor_over_the_top_at_300_°C_per_s": "2.8e+12", "log10_rate_constant_per_s": {"rev-vdW-DF2": [-3.7, -0.8, 1.2], "r²SCAN+rVV10": [-4.4, -1.4, 0.7], "optB88-vdW": [-4.9, -1.8, 0.3], "RPBE": [-7.2, -3.7, -1.2], "range": [3.5, 2.9, 2.4], "range_without_RPBE": [1.2, 1.0, 0.9]}}, "backward": {"rev-vdW-DF2_zero_point_change_to_the_top_eV": -0.07, "rev-vdW-DF2_prefactor_over_the_top_at_300_°C_per_s": "2.2e+13", "log10_rate_constant_per_s": {"rev-vdW-DF2": [-0.7, 1.8, 3.6], "r²SCAN+rVV10": [-1.4, 1.2, 3.1], "optB88-vdW": [-1.7, 1.0, 2.9], "RPBE": [-0.9, 1.7, 3.5], "range": [1.0, 0.8, 0.7], "range_without_RPBE": [1.0, 0.8, 0.7]}}}, "in_rev-vdW-DF2": {"apart": {"CH2N*": "N to 2 Al", "HCN*": "C to 2 Al and 1 Ru; H to 1 Al; N to 2 Al and 1 Ru", "H*": "H to 1 Al"}, "along_the_path": {"before": {"eV_against_the_top_on_the_structures_mesh": -1.56, "parting_C1–H3_Å": 1.13, "bonded": "C to 1 Al; N to 2 Al and 1 Ru"}, "top": {"eV_against_the_top_on_the_structures_mesh": 0.0, "parting_C1–H3_Å": 1.55, "bonded": "C to 2 Al; H to 2 Al; N to 2 Al and 1 Ru"}, "after": {"eV_against_the_top_on_the_structures_mesh": -0.89, "parting_C1–H3_Å": 2.63, "bonded": "C to 2 Al; H to 1 Ru; N to 2 Al and 1 Ru"}}, "at_the_top": {"bonds_to_the_slab_Å": {"C1–Al(s)": [2.13, 2.13], "H3–Al(s)": [1.82, 1.82], "N4–Al(s)": [1.93, 1.93], "N4–Ru(s)": [2.35]}, "own_bonds_Å": {"C1–H2": 1.1, "C1–N4": 1.47}, "bader_charge_e": -2.52, "bader_charges_e": {"C1": -0.69, "H2": 0.01, "H3": -0.21, "N4": -1.63}, "work_function_eV": {"clean": 3.36, "with_it": 3.65}, "d_band_centre_of_the_bonded_atoms_when_clean_eV": -1.24, "largest_move_of_a_slab_atom_Å": 0.16, "wavenumbers_cm-1": "1349i 147 279 378 461 465 645 877 1017 1116 1205 2933", "structure_Å": "C1 0.00 0.00 1.46; H2 0.10 -0.07 2.56; H3 1.11 -0.74 0.67; N4 -1.14 0.76 0.91; Al(s) 1.33 0.99 0.13; Al(s) -0.40 -1.61 0.13; Ru(s) -0.75 0.50 -1.39; Al(s) -1.17 2.51 0.09; Al(s) -2.76 0.11 0.09"}}, "run_times": ["a search for a fragment's poses with the learned potential PET-MAD (88 atoms): 190 s on 16 vCPUs (AMD EPYC).", "a search for a step's saddles with the learned potential PET-MAD (88 atoms): 1,397 s on 16 vCPUs (AMD EPYC).", "rev-vdW-DF2 search for a saddle and its ends in our DFT code, with the learned potential PET-MAD choosing the steps (88 atoms): 2,592 s on 16 vCPUs (AMD EPYC).", "rev-vdW-DF2 relaxation of a slab in our DFT code (84 atoms): 28 s on 16 vCPUs (AMD EPYC).", "rev-vdW-DF2 single point on a slab in our DFT code, with a search for lower electronic states, 3 runs (84 to 88 atoms): 19 to 298 s each on 16 vCPUs (AMD EPYC).", "r²SCAN+rVV10 single point on a slab in our DFT code, with a search for lower electronic states, 2 runs (84 to 88 atoms): 89 to 158 s each on 16 vCPUs (AMD EPYC).", "optB88-vdW single point on a slab in our DFT code, with a search for lower electronic states, 2 runs (84 to 88 atoms): 42 to 62 s each on 16 vCPUs (AMD EPYC, Intel Xeon).", "RPBE single point on a slab in our DFT code, with a search for lower electronic states, 2 runs (84 to 88 atoms): 21 to 48 s each on 16 vCPUs (AMD EPYC).", "searches for saddles and their ends with a learned potential, and not DFT (88 atoms): 21 s on one shared H100.", "rev-vdW-DF2 force constants of an adsorbate by finite differences in our DFT code (88 atoms): 340 s on 16 vCPUs (AMD EPYC)."]}